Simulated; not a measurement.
{"formula": "SrPdAlSi2", "space_group": "I-4m2", "property": "Bader charges", "method": {"name": "r²SCAN, with Bader's analysis of the density", "program": "our DFT code", "known_error": "In our tests on over 100 crystals, our DFT code's and VASP's mean charges of an element differed by 0.01 e in the median, and by about 0.3 e at most, in perchlorates, where our DFT code's match a calculation with all the electrons."}, "notes": ["A Bader charge is not an oxidation state: in a salt it's usually smaller, and in an alloy it also counts how the atoms share the space.", "Our own script averages the atoms' charges, and gives any maximum of the density on a bond between two like atoms of a non-metal or metalloid to those atoms.", "Electrons between the atoms, as in an electride, count as an atom's unless the density has a maximum there."], "values": {"mean_charges_e": {"Sr": 1.33, "Pd": -0.89, "Al": 1.78, "Si": -1.11}, "mean_basin_volumes_Å3": {"Sr": 17.3, "Pd": 21.5, "Al": 8.0, "Si": 23.2}}, "structure": {"cell": {"a": 4.199, "c": 10.58}, "sites": [["Sr", "2a", 0, 0, 0], ["Pd", "2c", 0, 0.5, 0.25], ["Al", "2d", 0, 0.5, 0.75], ["Si", "4e", 0, 0, 0.3846]], "relaxed_in": "r²SCAN", "starting_structure": "a calculated one from the Alexandria database"}, "ground_state": {"method": "r²SCAN", "program": "our DFT code", "energy_above_hull_meV_per_atom": 9, "magnetic_order": "none"}, "run_times": {"this_property": ["Our DFT code, r²SCAN single point with Bader charges (5 atoms, 972 k-points): 14 s on 4 vCPUs (AMD EPYC)."]}}